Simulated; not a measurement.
{"formula": "CuZn2AlS4", "space_group": "I-42m", "property": "point defect", "of": {"defect": "Ni on Zn's site"}, "method": {"name": "r²SCAN supercell at one k-point, searched from several starting structures in PBEsol, corrected for its size, and set against HSE06's band edges", "program": "VASP 6.6.1, with our DFT code for the band edges and the permittivity, and pydefect 0.10.1 for the correction", "known_error": "Twenty-nine levels of Ti to Cu, nearly all in tetrahedral semiconductors, were 0.2 eV from measured ones on average, but both in gaps of over 3.5 eV were 0.8 too high; formation energies were 0.5 eV off for Schottky and Frenkel pairs, nearly all in halides, and a like calculation of neutral oxygen vacancies was 0.8 eV off."}, "notes": ["Where Ni has a partly filled d or f shell, its levels are less sure, since r²SCAN misplaces such a shell.", "The remaining notes are on the crystal's structure and ground state.", "r²SCAN puts Cu's and Ag's filled d levels too high, so such a compound's gap is typically 0.6 to 1.1 eV too narrow, and can close."], "caution": "Some of these results are doubtful; see the notes after them.", "structure": {"cell": {"a": 5.343, "c": 10.63}, "sites": [["Cu", "2a", 0, 0, 0], ["Zn", "4d", 0, 0.5, 0.25], ["Al", "2b", 0, 0, 0.5], ["S", "8i", 0.2463, 0.2463, 0.3786]], "relaxed_in": "r²SCAN", "starting_structure": "a calculated one, made by putting other elements into a structure from the Materials Project or the Crystallography Open Database and relaxing it with the learned potential PET-OMat"}, "values": {"host_band_gap_eV": 3.08, "stable_charges": [1, 0, -1], "transition_levels": [{"charges": "+1/0", "above_valence_band_eV": 0.52, "below_conduction_band_eV": 2.56}, {"charges": "0/-1", "above_valence_band_eV": 1.92, "below_conduction_band_eV": 1.16}], "formation_energy_with_fermi_level_at_valence_band_top_eV": {"+2": 0.33, "+1": -0.24, "0": 0.28, "-1": 2.2, "-2": 5.53}, "formation_energy_with_fermi_level_in_mid_gap_eV": 0.28, "growth_for_these_energies": {"favours_the_defect": "most", "chemical_potentials_from_elements_at_0_K_eV": {"Ni": -0.5, "Zn": -1.49}, "in_equilibrium_with": ["solid CuAlS₂ from the Materials Project", "solid NiS"]}, "unpaired_electrons": {"+1": 3, "0": 2, "-1": 1}, "capture_of_a_carrier": {"charge_before": -1, "captures": "hole", "zero_phonon_line_eV": 1.92, "relaxation_energy_eV": 0.19, "mean_phonon_energy_meV": 37, "huang_rhys_factor": 5.1, "classical_barrier_to_nonradiative_capture_eV": 4.0, "emission_peak_if_radiative_eV": 1.73, "emission_width_at_300_K_eV": 0.25}}, "ground_state": {"method": "r²SCAN", "program": "our DFT code", "energy_above_hull_meV_per_atom": 1, "magnetic_order": "none"}, "notes_on_the_results": {"notes": ["Charges from +4 to −2 were calculated, in a supercell of 48 atoms whose images lie 10.0 Å apart. There, at one mean-value k-point, away from Γ, VASP relaxed 29 defect structures with PBEsol, and then, with r²SCAN, the best at each charge that the defect held. A relaxation stops, often at its first step in the second functional, once it is predicted to gain under 4 meV more in the first or 8 meV in the second, and that gain is counted. One that runs out of steps may have up to 50 meV left. The size correction (after Kumagai and Oba) uses a static permittivity of 8.3.", "Aligned by the mean electrostatic potential, HSE06's valence-band top lies 0.75 eV below r²SCAN's, and its conduction-band bottom 0.12 eV above r²SCAN's, whose gap is 2.21 eV with the supercell's settings. Unless it is said below, a deep level stays put while those edges move, so its depth changes by that edge's shift.", "At a charge of 0, with two unpaired electrons and 75% of the atoms' spin on one Ni, it has 4 S at 2.29 Å, where Zn had 4 S at 2.33 Å. At a charge of −1, with one unpaired electron and 89% of the atoms' spin on one Ni, it has 4 S at 2.28 Å, where Zn had 4 S at 2.33 Å. At a charge of +1, with three unpaired electrons and 51% of the atoms' spin on one Ni, it has 4 S at 2.26 Å, where Zn had 4 S at 2.33 Å.", "At a charge of −1 the defect can capture a hole from the valence-band top, which frees 1.92 eV. The atoms then move, by 1.6 amu^½ Å in mass-weighted distance, and give 0.19 eV to phonons, so the emission peaks at 1.73 eV. Of that relaxation, 0.11 eV is the correction for the cell's size, mostly for the ions' polarisation beyond it. The motion and its forces are only those within the cell. By the forces that set off that motion, the phonons' mean energy is 37 meV, and so the Huang–Rhys factor is 5.1. That makes the band 0.20 eV wide at half its height in the cold, and 0.25 eV at 300 K. The two states' parabolas cross 4.0 eV up, which is the classical barrier to capture without light. Any error in HSE06's gap passes into these energies. Stiff modes rule the phonons' mean energy, so the Huang–Rhys factor is a lower bound. This isn't the light of a transition within Ni's own d or f shells, which wasn't calculated. In our tests in GaN, this method's emission peaks were 0.15 to 0.9 eV too low.", "These numbers aren't settled, and are only for information. With the Fermi level at the valence-band top, the formation energy came out at 5.85 eV at a charge of +4.", "With the Fermi level less than 0.24 eV above the valence-band top, or less than 0.88 eV below the conduction-band bottom, its energy is below zero, so it would form until it had pushed the Fermi level back.", "At a charge of +2, where it isn't stable, the last carriers may be the band's own, which only so small a cell holds near the defect. The level (+1/0) lies inside r²SCAN's own valence band, and would leave the gap if it moved with that edge to HSE06's. An electron that might trap itself beside it wasn't sought. Only the nearest neighbours are listed, so longer bonds may be left out. HSE06 often makes so wide a gap too narrow, by a few tenths of an eV or, in the widest, by over 2 eV, so levels may lie further from one edge or both than is given, and one just inside the true gap may be missed. The edges' error also passes into the formation energies of charged states, and of those with a shallow or localised carrier."]}, "run_times": {"this_property": ["Our DFT code, r²SCAN single point (8 atoms, 75 k-points): 4 s on 4 vCPUs (AMD EPYC).", "Our DFT code, HSE06 single point (8 atoms, 75 k-points): 24 s on 16 vCPUs (AMD EPYC).", "Our DFT code, r²SCAN single point with band energies (8 atoms, 147 k-points, bands at 4 k-points): 7 s on 4 vCPUs (AMD EPYC).", "Our DFT code, r²SCAN DFPT Γ-point phonons, permittivity and Born charges with their ground state (8 atoms, 5×5×5 k-mesh, further k-points of its own for the field's response): 45 s on 4 vCPUs (AMD EPYC 9R45).", "pydefect, finite-size charge corrections, 32 runs: 2 to 3 s each on 4 vCPUs, summing to 74 s.", "Its runs, timed or not, include those on the perfect crystal, and any on an element, but not those behind its hull of competing phases."]}}